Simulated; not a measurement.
{"formula": "RbTl2TaSe4", "space_group": "I-42m", "property": "Bader charges", "method": {"name": "r²SCAN+rVV10, with Bader's analysis of the density", "program": "our DFT code", "known_error": "In our tests on over 100 crystals, our DFT code's and VASP's mean charges of an element differed by 0.01 e in the median, and by about 0.3 e at most, in perchlorates, where our DFT code's match a calculation with all the electrons."}, "notes": ["A Bader charge is not an oxidation state: in a salt it's usually smaller, and in an alloy it also counts how the atoms share the space.", "Our own script averages the atoms' charges, and gives any maximum of the density on a bond between two like atoms of a non-metal or metalloid to those atoms.", "The values leave out spin–orbit coupling.", "The remaining notes are on the crystal's structure and ground state.", "The gap in r²SCAN+rVV10 is typically 20 to 30% too narrow, by our tests.", "With spin–orbit coupling a gap in r²SCAN+rVV10 is usually too narrow, so it needn't be nearer the real one than the gap without."], "values": {"mean_charges_e": {"Rb": 0.8, "Tl": 0.54, "Ta": 1.81, "Se": -0.93}, "mean_basin_volumes_Å3": {"Rb": 27.0, "Tl": 31.9, "Ta": 16.1, "Se": 36.8}}, "structure": {"cell": {"a": 7.869, "c": 8.208}, "sites": [["Rb", "2a", 0, 0, 0], ["Tl", "4c", 0, 0.5, 0], ["Ta", "2b", 0, 0, 0.5], ["Se", "8i", 0.1799, 0.1799, 0.3381]], "relaxed_in": "r²SCAN+rVV10", "starting_structure": "a calculated one from the Open Quantum Materials Database"}, "ground_state": {"method": "r²SCAN+rVV10", "program": "our DFT code", "energy_above_hull_meV_per_atom": 6, "magnetic_order": "none"}, "run_times": {"this_property": ["Our DFT code, r²SCAN+rVV10 single point with Bader charges (8 atoms, 192 k-points): 33 s on 4 vCPUs (Intel Xeon)."]}}